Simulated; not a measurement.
{"series": "A radical breaks one of a surface atom's bonds (the etchant: H; the surface: α-quartz SiO₂(0001) with 9.7 F per nm²; the site: 1; the bond: to *O (a back bond); the atom's end groups: F₃; the atom's bonds to the solid: 1; the earlier steps: 1 × HF)", "what_changes": "the atom that the radical attacks", "about": "These values are gathered from the members' own records, and the series may have further members that aren't given here. A pair of members is compared in the methods that have both. The methods disagree on it if two put it in opposite orders, each by more than any stated margin, and it's otherwise too close to tell if one is within that margin. Signs are counted likewise. A percentage is null where the mean size is within the margin. Agreement between methods doesn't show that they're right.", "quantities": [{"quantity": "the adsorption energy, in eV", "methods_and_checks": [{"for": ["its neighbour"], "about": "Plane-wave PAW DFT on slabs in VASP 6.6.1, with no zero-point terms. A learned potential proposed the structures, r²SCAN+rVV10 converged them, and any other method is a single point on those. For five abstractions of H from silanes and germane by H or Br atoms in the gas, whose measured activation energies are 0.03 to 0.22 eV, r²SCAN+rVV10 and HSE06-D3(BJ) gave no barrier, and CCSD(T) on r²SCAN+rVV10's paths was 67% too low, so all missed our mark. The highest step of one atom's removal didn't predict the measured activation energies of eight whole etches of Si and SiO₂, and missed our mark. Three of those, all by halogens or their atoms, had a stage for which no path to a stable product was found, and the other five were off by 0.8 eV on average (about 80%). These checks, and any counts of repeated searches, are from calculations in our DFT code, another code. The quickest 26 of 28 steps that were searched afresh in both codes had the same sort of outcome, though in one a search found only a part of the path. Their r²SCAN+rVV10 barriers and other energies differed by a mean 0.018 eV (under 2%), and by at most 0.05 eV but for two reaction energies (0.13 and 0.28 eV), whose searches probably found different products. The other 2 weren't compared. RPBE has no dispersion term, so can put a state that dispersion binds, as it does a large adsorbed molecule, far too high. The methods' agreement is therefore also counted without it."}, {"for": ["the reacting one"], "about": "Plane-wave PAW DFT on slabs in VASP 6.6.1, with no zero-point terms. A learned potential proposed the structures, r²SCAN+rVV10 converged them, and any other method is a single point on those. For five abstractions of H from silanes and germane by H or Br atoms in the gas, whose measured activation energies are 0.03 to 0.22 eV, r²SCAN+rVV10 and HSE06-D3(BJ) gave no barrier, and CCSD(T) on r²SCAN+rVV10's paths was 67% too low, so all missed our mark. The highest step of one atom's removal didn't predict the measured activation energies of eight whole etches of Si and SiO₂, and missed our mark. Three of those, all by halogens or their atoms, had a stage for which no path to a stable product was found, and the other five were off by 0.8 eV on average (about 80%). These checks, and any counts of repeated searches, are from calculations in our DFT code, another code. The quickest 26 of 28 steps that were searched afresh in both codes had the same sort of outcome, though in one a search found only a part of the path. Their r²SCAN+rVV10 barriers and other energies differed by a mean 0.018 eV (under 2%), and by at most 0.05 eV but for two reaction energies (0.13 and 0.28 eV), whose searches probably found different products. The other 2 weren't compared. RPBE has no dispersion term, so can put a state that dispersion binds, as it does a large adsorbed molecule, far too high. The methods' agreement is therefore also counted without it. A value “on a cluster” is a hybrid's on the slab, corrected to the named method on a cluster that is cut from it, and so isn't independent of that hybrid's."}], "members": [{"member": "its neighbour", "note": "Its own record lists a doubt.", "r²SCAN+rVV10": -0.05, "HSE06-D3(BJ)": -0.02, "rev-vdW-DF2": -0.04, "RPBE": 0.04}, {"member": "the reacting one", "note": "Its own record lists a doubt.", "r²SCAN+rVV10": -0.04, "CCSD(T) on a cluster": 0.0, "HSE06-D3(BJ)": -0.01, "rev-vdW-DF2": -0.04, "RPBE": 0.03, "ωB97M-V on a cluster": 0.03}], "agreement": {"margin": 0.03, "all methods but RPBE and CCSD(T) on a cluster and ωB97M-V on a cluster": {"on_each_member's_sign": {"agree": 0, "disagree": 0, "too_close_to_tell": 2}, "on_each_pair's_order": {"agree": 0, "disagree": 0, "too_close_to_tell": 1}}, "all methods": {"on_each_member's_sign": {"agree": 0, "disagree": 1, "too_close_to_tell": 1}, "on_each_pair's_order": {"agree": 0, "disagree": 0, "too_close_to_tell": 1}}, "HSE06-D3(BJ) against r²SCAN+rVV10": {"on_each_member's_sign": {"agree": 0, "disagree": 0, "too_close_to_tell": 2}, "on_each_pair's_order": {"agree": 0, "disagree": 0, "too_close_to_tell": 1}, "mean_difference": 0.03, "mean_absolute_difference_as_percent_of_the_mean_size": 66.7, "mean_absolute_difference_in_changes_between_members_as_percent_of_their_mean_size": null}, "rev-vdW-DF2 against r²SCAN+rVV10": {"on_each_member's_sign": {"agree": 2, "disagree": 0}, "on_each_pair's_order": {"agree": 0, "disagree": 0, "too_close_to_tell": 1}, "mean_difference": 0.005, "mean_absolute_difference_as_percent_of_the_mean_size": 11.1, "mean_absolute_difference_in_changes_between_members_as_percent_of_their_mean_size": null}, "RPBE against r²SCAN+rVV10": {"on_each_member's_sign": {"agree": 0, "disagree": 1, "too_close_to_tell": 1}, "on_each_pair's_order": {"agree": 0, "disagree": 0, "too_close_to_tell": 1}, "mean_difference": 0.08, "mean_absolute_difference_as_percent_of_the_mean_size": 177.8, "mean_absolute_difference_in_changes_between_members_as_percent_of_their_mean_size": null}}}, {"quantity": "the reaction energy, in eV", "methods_and_checks": [{"for": ["its neighbour"], "about": "Plane-wave PAW DFT on slabs in VASP 6.6.1, with no zero-point terms. A learned potential proposed the structures, r²SCAN+rVV10 converged them, and any other method is a single point on those. For five abstractions of H from silanes and germane by H or Br atoms in the gas, whose measured activation energies are 0.03 to 0.22 eV, r²SCAN+rVV10 and HSE06-D3(BJ) gave no barrier, and CCSD(T) on r²SCAN+rVV10's paths was 67% too low, so all missed our mark. The highest step of one atom's removal didn't predict the measured activation energies of eight whole etches of Si and SiO₂, and missed our mark. Three of those, all by halogens or their atoms, had a stage for which no path to a stable product was found, and the other five were off by 0.8 eV on average (about 80%). These checks, and any counts of repeated searches, are from calculations in our DFT code, another code. The quickest 26 of 28 steps that were searched afresh in both codes had the same sort of outcome, though in one a search found only a part of the path. Their r²SCAN+rVV10 barriers and other energies differed by a mean 0.018 eV (under 2%), and by at most 0.05 eV but for two reaction energies (0.13 and 0.28 eV), whose searches probably found different products. The other 2 weren't compared. RPBE has no dispersion term, so can put a state that dispersion binds, as it does a large adsorbed molecule, far too high. The methods' agreement is therefore also counted without it."}, {"for": ["the reacting one"], "about": "Plane-wave PAW DFT on slabs in VASP 6.6.1, with no zero-point terms. A learned potential proposed the structures, r²SCAN+rVV10 converged them, and any other method is a single point on those. For five abstractions of H from silanes and germane by H or Br atoms in the gas, whose measured activation energies are 0.03 to 0.22 eV, r²SCAN+rVV10 and HSE06-D3(BJ) gave no barrier, and CCSD(T) on r²SCAN+rVV10's paths was 67% too low, so all missed our mark. The highest step of one atom's removal didn't predict the measured activation energies of eight whole etches of Si and SiO₂, and missed our mark. Three of those, all by halogens or their atoms, had a stage for which no path to a stable product was found, and the other five were off by 0.8 eV on average (about 80%). These checks, and any counts of repeated searches, are from calculations in our DFT code, another code. The quickest 26 of 28 steps that were searched afresh in both codes had the same sort of outcome, though in one a search found only a part of the path. Their r²SCAN+rVV10 barriers and other energies differed by a mean 0.018 eV (under 2%), and by at most 0.05 eV but for two reaction energies (0.13 and 0.28 eV), whose searches probably found different products. The other 2 weren't compared. RPBE has no dispersion term, so can put a state that dispersion binds, as it does a large adsorbed molecule, far too high. The methods' agreement is therefore also counted without it. A value “on a cluster” is a hybrid's on the slab, corrected to the named method on a cluster that is cut from it, and so isn't independent of that hybrid's."}], "members": [{"member": "its neighbour", "note": "Its own record lists a doubt.", "r²SCAN+rVV10": 0.93, "HSE06-D3(BJ)": 0.85, "rev-vdW-DF2": 0.54, "RPBE": -0.08}, {"member": "the reacting one", "note": "Its own record lists a doubt.", "r²SCAN+rVV10": 2.09, "CCSD(T) on a cluster": 2.2, "HSE06-D3(BJ)": 2.1, "rev-vdW-DF2": 1.77, "RPBE": 0.99, "ωB97M-V on a cluster": 2.13}], "agreement": {"margin": 0.03, "all methods but RPBE and CCSD(T) on a cluster and ωB97M-V on a cluster": {"on_each_member's_sign": {"agree": 2, "disagree": 0}, "on_each_pair's_order": {"agree": 1, "disagree": 0}}, "all methods": {"on_each_member's_sign": {"agree": 1, "disagree": 1}, "on_each_pair's_order": {"agree": 1, "disagree": 0}}, "HSE06-D3(BJ) against r²SCAN+rVV10": {"on_each_member's_sign": {"agree": 2, "disagree": 0}, "on_each_pair's_order": {"agree": 1, "disagree": 0}, "mean_difference": -0.035, "mean_absolute_difference_as_percent_of_the_mean_size": 3.0, "mean_absolute_difference_in_changes_between_members_as_percent_of_their_mean_size": 7.8}, "rev-vdW-DF2 against r²SCAN+rVV10": {"on_each_member's_sign": {"agree": 2, "disagree": 0}, "on_each_pair's_order": {"agree": 1, "disagree": 0}, "mean_difference": -0.355, "mean_absolute_difference_as_percent_of_the_mean_size": 23.5, "mean_absolute_difference_in_changes_between_members_as_percent_of_their_mean_size": 6.0}, "RPBE against r²SCAN+rVV10": {"on_each_member's_sign": {"agree": 1, "disagree": 1}, "on_each_pair's_order": {"agree": 1, "disagree": 0}, "mean_difference": -1.05, "mean_absolute_difference_as_percent_of_the_mean_size": 69.9, "mean_absolute_difference_in_changes_between_members_as_percent_of_their_mean_size": 7.8}}}]}